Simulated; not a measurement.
{"formula": "K2PbO3", "space_group": "Pnma", "property": "effective masses", "method": {"name": "r²SCAN without spin–orbit coupling or phonons, as the bare bands' conductivity masses, averaged over each edge's carriers at 300 K", "program": "The DFT code and BoltzTraP2 26.3.1", "known_error": "We have no test on bands as narrow as its holes', whose masses depend strongly on the functional, and whose real carriers often hop as small polarons, while in our tests the electrons' masses of 12 semiconductors were 8% off HSE06's."}, "notes": ["A carrier's mass is the harmonic mean over directions.", "The distance to the next band is the least at one k-point, among the states within 0.1 eV of the edge.", "Coordinates of k are in the reciprocal axes of the conventional cell.", "The remaining notes are on the crystal's structure and ground state.", "A real form can lie above another if it is made at high pressure or temperature. DFT can also misrank two forms, as r²SCAN puts rutile above anatase, and hcp Co above bcc.", "The gap in r²SCAN is typically 20 to 30% too narrow, by our tests."], "structure": {"cell": {"a": 6.019, "b": 10.572, "c": 6.954}, "sites": [["K", "8d", 0.2314, 0.0857, 0.1117], ["Pb", "4c", 0.2689, 0.25, 0.6508], ["O", "4c", 0.3743, 0.25, 0.3736], ["O", "8d", 0.0066, 0.1158, 0.719]], "relaxed_in": "r²SCAN", "starting_structure": "a calculated one from the Materials Project"}, "values": {"electron_mass_mₑ": 0.53, "electron_masses_by_direction_mₑ": {"along a": 0.39, "along c": 0.63, "along b": 0.64}, "electron_density_of_states_mass_mₑ": 0.52, "effective_density_of_conduction_states_at_300_K_per_cm3": 9.5e+18, "conduction_bottom_at": "Γ", "distance_to_the_next_conduction_band_eV": 0.62, "hole_mass_mₑ": 12, "hole_masses_by_direction_mₑ": {"along a": 4.7, "along b": 37, "along c": 46}, "hole_density_of_states_mass_mₑ": 13, "effective_density_of_valence_states_at_300_K_per_cm3": 1.1e+21, "valence_top_at": "near k = (0, 0.3, 0)", "distance_to_the_next_valence_band_eV": 0.0}, "ground_state": {"method": "r²SCAN", "program": "dft", "energy_above_hull_meV_per_atom": 27, "magnetic_order": "none"}, "notes_on_the_results": {"notes": ["The valence band comes within 0.02 eV of its top at Γ too.", "The remaining notes are on the crystal's structure and ground state.", "The crystal lies 27 meV per atom above another structure of this formula, a measured one (COD 1527292) in space group P6_3/mcm."]}, "run_times": {"this_property": ["r²SCAN single point with band energies, 6 runs (24 atoms, 24 k-points): from 11 s (bands at 30 k-points) to 31 s (bands at 320 k-points) on 16 vCPUs (AMD EPYC), summing to 2.1 min.", "r²SCAN single point with band energies (24 atoms, 24 k-points, bands at 1 k-point): 17 s on 4 vCPUs (AMD EPYC).", "BoltzTraP2, band interpolation and Boltzmann transport (24 atoms, 14 bands, 386 irreducible k-points): 10 s on 4 vCPUs (AMD EPYC).", "Together these used 35 vCPU-minutes."]}}